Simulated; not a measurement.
{"material": "amorphous In₄₃Ga₄₀Zn₁₇ oxide", "family": "amorphous oxide semiconductors", "design": {"base": "In", "second": "Ga", "second_percent": 40, "third": "Zn", "third_percent": 17, "fourth": null, "fourth_percent": 0}, "nominal_atomic_percent": {"Ga": 16.56, "In": 17.81, "O": 58.59, "Zn": 7.04}, "method": "One cell of this glass, which learned potentials quenched from the melt and DFT then relaxed. One cell's values scatter about the glass's. Springs kept the hot anions from pairing. So fast a quench leaves more disorder than a real glass has, and the composition may really crystallise or unmix. VASP then calculated the cells in r²SCAN+rVV10 at one k-point, without spin. A cell counts as relaxed if no force is over 0.15 eV/Å. A learned potential proposes how the ions follow a strain or a field, and directions in which it slides are pinned. That can leave one cell's modulus a fifth too high. The moduli are Voigt's averages, an upper bound. Neighbours are counted within 1.32 times the cation's usual distance to its three nearest anions, and their means are over the cations. The mean bond length averages each kind of bond's median. The formation energy is from the elements' crystals and molecules, whose runs had their own cutoff and k-meshes, with no correction. The electrons' responses are plain r²SCAN's. The spectrum is of independent electrons on a finer mesh, with the empty bands raised by HSE06's shift. Tauc's line is fitted where α is 30,000 to 200,000 per cm, and no gap is given where it ends well below the cells' lowest transitions. The index is at 633 nm, from ε∞ in a finite field, with that spectrum's dispersion.", "check_against_measurements": {"summary": "Against measurements on dense films and bulk glasses of oxides and oxynitrides, this method's mean error, and its root-mean-square error in a change, were: density 1% low and 5% (45 cases); Young's modulus 18% low and 21% (29 cases); index 1% high and 3% (34 cases); dielectric constant κ 3% low and 37% (76 cases); Tauc gap 13% low and 23% (31 cases, and 1 with no value). Over amorphous materials of all sorts, they were 1% high and 2% for 50 bond lengths, and 1% high and 13% for 53 coordination numbers. No formation energy or thermal conductivity was compared.", "properties": {"density": {"bar": "met", "least_change_taken_as_resolved": "12%"}, "Young's modulus": {"bar": "missed, with an error in a change of 21% (23% among films), against a bar of 11% and 64% for predicting no change", "least_change_taken_as_resolved": "26%"}, "refractive index": {"bar": "missed, with an error in a change of 4.1% among films, against a bar of 3.5% and 19% for predicting no change", "least_change_taken_as_resolved": "7%"}, "dielectric constant κ": {"bar": "missed, with an error in a change of 37% (45% among films), against a bar of 15% and 90% for predicting no change", "least_change_taken_as_resolved": "57%"}, "mean bond length": {"bar": "missed, with an error in a change of 2.7% among films, against a bar of 2% and 22% for predicting no change", "least_change_taken_as_resolved": "4%"}, "mean coordination number": {"bar": "missed, with an error in a change of 13% (15% among films), against a bar of 10% and 69% for predicting no change", "least_change_taken_as_resolved": "17%"}}}, "atoms_in_the_cell": {"Ga": 16, "In": 18, "O": 58, "Zn": 7}, "density_g_per_cm3": 5.972, "youngs_modulus_gpa": 90.545, "mean_coordination": 4.732, "mean_bond_length_angstrom": 2.029, "formation_energy_ev_per_atom": -1.813, "bulk_modulus_gpa": 91.861, "shear_modulus_gpa": 33.894, "failures": [], "structure_from_the_learned_potential": {"cubic_cell_side_angstrom": 10.869, "positions_angstrom": {"Ga": [[9.88, 9.336, 2.652], [1.851, 5.99, 0.724], [4.569, 4.538, 1.129], [2.789, 0.64, 4.705], [8.16, 10.095, 5.995], [5.981, 6.863, 6.053], [8.458, 9.206, 8.619], [10.583, 10.841, 5.453], [0.993, 3.316, 8.054], [6.193, 7.236, 8.79], [4.318, 1.47, 1.968], [2.444, 1.176, 10.182], [10.453, 2.386, 10.466], [7.566, 4.534, 10.136], [0.357, 10.569, 8.65], [3.943, 6.922, 3.376]], "In": [[5.814, 2.124, 9.879], [9.468, 7.364, 5.265], [9.619, 4.3, 2.02], [1.082, 6.337, 6.884], [8.147, 7.156, 1.527], [5.775, 9.328, 3.534], [0.875, 6.35, 3.597], [9.68, 3.337, 5.042], [5.402, 10.367, 7.077], [8.758, 1.896, 7.728], [3.826, 5.237, 8.713], [5.941, 9.689, 0.03], [7.856, 1.367, 1.877], [0.509, 1.172, 2.417], [2.631, 9.323, 1.997], [3.284, 8.738, 9.367], [6.492, 1.848, 4.754], [3.653, 3.956, 4.291]], "O": [[7.185, 5.679, 8.71], [3.025, 2.337, 5.378], [4.799, 10.273, 9.038], [0.681, 9.757, 1.749], [5.641, 7.243, 4.316], [6.798, 0.699, 0.197], [10.148, 9.224, 9.244], [3.945, 9.217, 0.465], [7.236, 8.42, 9.769], [10.636, 2.772, 6.839], [7.686, 2.916, 9.22], [10.121, 6.117, 7.843], [5.883, 8.248, 7.24], [2.406, 7.139, 2.122], [9.111, 2.716, 0.779], [3.172, 4.93, 10.839], [4.997, 5.72, 2.427], [7.662, 10.758, 7.843], [4.577, 6.989, 9.591], [5.817, 0.796, 2.874], [6.541, 10.336, 5.164], [2.24, 1.977, 8.516], [9.464, 0.288, 2.5], [7.993, 3.509, 6.492], [8.877, 5.55, 0.118], [2.82, 5.796, 4.43], [0.691, 10.345, 6.891], [1.097, 1.755, 0.492], [9.482, 9.519, 4.623], [10.51, 5.381, 5.099], [6.595, 8.651, 1.802], [9.033, 0.927, 5.806], [0.601, 5.211, 1.824], [7.691, 6.207, 5.64], [2.962, 0.552, 2.795], [9.913, 7.472, 3.144], [4.793, 3.331, 8.469], [0.969, 7.041, 10.386], [6.066, 3.929, 0.24], [10.19, 1.164, 9.121], [4.062, 1.487, 0.129], [5.583, 1.599, 6.621], [3.773, 8.804, 3.61], [3.5, 10.382, 5.959], [8.025, 5.451, 2.653], [2.145, 4.697, 7.576], [7.982, 2.64, 3.59], [3.965, 3.223, 2.343], [5.655, 3.853, 4.811], [1.004, 0.402, 4.312], [2.434, 7.8, 7.726], [1.836, 10.329, 9.737], [8.68, 8.556, 6.878], [0.124, 3.903, 9.595], [0.88, 7.752, 5.344], [5.042, 5.568, 6.945], [9.184, 8.792, 0.984], [10.765, 2.998, 3.295]], "Zn": [[6.562, 5.264, 3.798], [10.4, 5.831, 9.715], [3.72, 2.188, 7.217], [8.504, 5.313, 7.216], [2.12, 9.042, 6.273], [0.003, 8.643, 0.083], [6.046, 3.869, 6.903]]}}, "structure_relaxed_by_dft": {"cubic_cell_side_angstrom": 10.83, "positions_angstrom": {"Ga": [[9.812, 9.312, 2.631], [1.882, 5.981, 0.708], [4.58, 4.536, 1.133], [2.767, 0.646, 4.697], [8.099, 10.026, 5.993], [5.976, 6.851, 6.041], [8.418, 9.129, 8.611], [10.509, 10.799, 5.415], [0.993, 3.272, 7.997], [6.167, 7.175, 8.778], [4.307, 1.49, 1.969], [2.438, 1.138, 10.149], [10.41, 2.39, 10.414], [7.586, 4.484, 10.12], [0.348, 10.509, 8.608], [3.943, 6.921, 3.403]], "In": [[5.787, 2.105, 9.826], [9.433, 7.324, 5.238], [9.594, 4.315, 2.012], [1.111, 6.289, 6.793], [8.087, 7.152, 1.471], [5.731, 9.344, 3.521], [0.883, 6.353, 3.557], [9.651, 3.331, 5.007], [5.366, 10.334, 7.078], [8.713, 1.864, 7.69], [3.791, 5.222, 8.674], [5.894, 9.659, 0.029], [7.813, 1.399, 1.862], [0.504, 1.177, 2.398], [2.612, 9.307, 2.017], [3.225, 8.654, 9.364], [6.524, 1.86, 4.777], [3.642, 3.958, 4.304]], "O": [[7.164, 5.62, 8.677], [2.997, 2.341, 5.374], [4.742, 10.224, 9.026], [0.666, 9.737, 1.753], [5.642, 7.272, 4.31], [6.768, 0.7, 0.199], [10.126, 9.13, 9.186], [3.912, 9.17, 0.484], [7.204, 8.349, 9.784], [10.597, 2.713, 6.782], [7.659, 2.885, 9.169], [10.116, 6.09, 7.775], [5.871, 8.228, 7.246], [2.419, 7.124, 2.125], [9.058, 2.746, 0.757], [3.174, 4.888, 10.789], [4.996, 5.726, 2.433], [7.626, 10.691, 7.839], [4.552, 6.947, 9.594], [5.807, 0.824, 2.892], [6.482, 10.307, 5.171], [2.218, 1.915, 8.473], [9.41, 0.315, 2.501], [7.963, 3.478, 6.455], [8.885, 5.562, 0.091], [2.804, 5.801, 4.462], [0.665, 10.286, 6.845], [1.089, 1.745, 0.482], [9.396, 9.471, 4.593], [10.493, 5.356, 5.058], [6.566, 8.655, 1.801], [8.941, 0.917, 5.76], [0.615, 5.209, 1.79], [7.667, 6.151, 5.603], [2.948, 0.562, 2.785], [9.864, 7.434, 3.111], [4.757, 3.33, 8.46], [1.058, 7.069, 10.31], [6.079, 3.887, 0.269], [10.137, 1.139, 9.087], [4.055, 1.474, 0.131], [5.59, 1.602, 6.637], [3.729, 8.808, 3.655], [3.484, 10.372, 5.976], [7.974, 5.445, 2.596], [2.149, 4.647, 7.509], [7.974, 2.682, 3.571], [3.934, 3.239, 2.348], [5.638, 3.834, 4.808], [0.984, 0.391, 4.284], [2.449, 7.733, 7.668], [1.804, 10.246, 9.732], [8.633, 8.476, 6.86], [0.125, 3.902, 9.529], [0.867, 7.748, 5.29], [5.01, 5.561, 6.922], [9.153, 8.779, 0.946], [10.749, 3.004, 3.268]], "Zn": [[6.574, 5.234, 3.809], [10.404, 5.861, 9.654], [3.713, 2.174, 7.198], [8.492, 5.271, 7.198], [2.122, 9.003, 6.226], [0.042, 8.647, 0.082], [6.028, 3.864, 6.908]]}}, "run_times": ["melt and quench on the learned potential PET-MAD-S 1.6 (with VASP's single points, to correct its pressure), 6 runs (99 atoms): 2,188 to 5,409 s each on 16 vCPUs (AMD EPYC, Intel Xeon).", "r²SCAN+rVV10 relaxation in VASP, 6 runs (99 atoms): 726 to 9,168 s each on 16 vCPUs (AMD EPYC, Intel Xeon).", "r²SCAN response to a field in VASP, 4 runs (99 atoms): 2,358 to 4,473 s each on 16 vCPUs (AMD EPYC).", "r²SCAN+rVV10 force constants in VASP, 4 runs (99 atoms): 1,642 to 2,764 s each on 16 vCPUs (AMD EPYC).", "r²SCAN+rVV10 elastic constants in VASP, 6 runs (99 atoms): 2,700 to 8,754 s each on 16 vCPUs (AMD EPYC).", "HSE06 levels in VASP, 4 runs (99 atoms): 259 to 544 s each on 16 vCPUs (AMD EPYC, Intel Xeon).", "r²SCAN optical spectrum in VASP, 4 runs (99 atoms): 2,181 to 2,879 s each on 16 vCPUs (AMD EPYC)."]}